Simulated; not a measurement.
{"formula": "PS2", "space_group": "C2", "property": "Bader charges", "method": {"name": "r²SCAN+rVV10, with Bader's analysis of the density", "program": "our DFT code", "known_error": "In our tests on over 100 crystals, our DFT code's and VASP's mean charges of an element differed by 0.01 e in the median, and by about 0.3 e at most, in perchlorates, where our DFT code's match a calculation with all the electrons."}, "notes": ["Sites are numbered by element in the order of the structure's list, and are given only where an element's atoms differ by 0.05 e or more.", "A Bader charge is not an oxidation state: in a salt it's usually smaller, and in an alloy it also counts how the atoms share the space.", "Our own script averages the atoms' charges, and gives any maximum of the density on a bond between two like atoms of a non-metal or metalloid to those atoms.", "The remaining notes are on the crystal's structure and ground state.", "The gap in r²SCAN+rVV10 is typically 20 to 30% too narrow, by our tests."], "values": {"mean_charges_e": {"P": 0.86, "S": -0.43}, "charges_of_unlike_sites_e": {"S1": -0.28, "S2": -0.28, "S3": -0.58, "S4": -0.58}, "mean_basin_volumes_Å3": {"P": 18.4, "S": 25.3}}, "structure": {"cell": {"a": 13.718, "b": 4.229, "c": 11.312, "beta": 122.64}, "sites": [["P", "4c", 0.1393, 0, 0.4524], ["P", "4c", 0.1833, 0.8452, 0.0498], ["S", "4c", 0.0302, 0.1299, 0.9337], ["S", "4c", 0.089, 0.2831, 0.5682], ["S", "4c", 0.1748, 0.6759, 0.8668], ["S", "4c", 0.2047, 0.3332, 0.3662]], "relaxed_in": "r²SCAN+rVV10", "starting_structure": "a calculated one from the Alexandria database"}, "ground_state": {"method": "r²SCAN+rVV10", "program": "our DFT code", "energy_above_hull_meV_per_atom": 98, "magnetic_order": "none"}, "run_times": {"this_property": ["Our DFT code, r²SCAN+rVV10 single point with Bader charges (12 atoms, 144 k-points): 12 s on 16 vCPUs (AMD EPYC)."]}}